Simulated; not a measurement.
{"formula": "YCuPb", "space_group": "P6_3mc", "property": "optical response and colour of a metal", "method": {"name": "r²SCAN", "program": "dft", "known_error": "In our tests on 21 metals, its reflectance near 633 nm missed the measured one by 4 percentage points in the median, but by 19 to 28 in copper, TiN and AuAl₂, and in an earlier test by 38 in VN."}, "notes": ["The spectrum is that of independent particles, without local fields or spin–orbit coupling. The free electrons' damping isn't calculated, but taken as 0.1 eV. The transitions between bands are smeared by 0.1 eV, and their lifetimes, which would smooth peaks and dips, are left out.", "A reflectance is a flat surface's at normal incidence, and the colour is that of its mirror reflection in daylight. They and ε are means over polarisations. The film is free-standing and has that mean ε, and the sunlight is AM1.5G. The sphere is far smaller than the wavelength, and a value for a range is a mean over photon energy.", "r²SCAN puts the filled d bands of Cu too high, so any transitions from them begin too low, in a true metal by some tenths of an eV.", "The lowest plasmon is taken as the first energy at which ε₁ rises through zero with an ε₂ under 2, or under 5 if that zero is sharp. The strongest peak of energy loss can lie far higher. Over 8 eV ε₁ often grazes zero, so the plasmon can be many eV wide, and another zero could have counted. Its energy hasn't been tested against measurement.", "The remaining notes are on the crystal's structure and ground state.", "A real form can lie above another if it is made at high pressure or temperature. DFT can also misrank two forms, as r²SCAN puts rutile above anatase, and hcp Co above bcc."], "structure": {"cell": {"a": 4.579, "c": 7.4}, "sites": [["Y", "2a", 0, 0, 0], ["Cu", "2b", "1/3", "2/3", 0.1717], ["Pb", "2b", "1/3", "2/3", 0.7702]], "relaxed_in": "r²SCAN", "starting_structure": "a calculated one from the Materials Project"}, "values": {"unscreened_plasma_energy_of_free_electrons_eV": 1.94, "least_unscreened_plasma_energy_over_polarisations_eV": 1.31, "polarisation_of_plasmon_and_onset": "across c", "lowest_plasmon_eV": 13.21, "interband_onset_eV": null, "reflectance_percent": {"450 nm": 50, "550 nm": 57, "633 nm": 60, "650 nm": 59}, "permittivity_at_633_nm": {"ε1": 9.4, "ε2": 37}, "interband_ε2": {"0.5 eV": 2.3, "0.75 eV": 5.3, "1 eV": 22, "1.25 eV": 17, "1.5 eV": 17, "2 eV": 36, "3 eV": 13, "5 eV": 8.8}, "colour_CIELAB": {"L*": 80, "a*": 0, "b*": 7, "C*": 7}, "sunlight_absorbed_by_an_opaque_piece_percent": 48, "daylight_through_a_10_nm_film_percent": 17, "width_of_hyperbolic_range_eV": 0.0, "absorption_of_a_small_sphere_in_water_um2_per_um3": {"400 to 700 nm": 13, "700 to 1350 nm": 2.5}, "mean_interband_ε2_from_800_to_2500_nm": 13}, "ground_state": {"method": "r²SCAN", "program": "dft", "energy_above_hull_meV_per_atom": 21, "magnetic_order": "none"}, "notes_on_the_results": {"notes": ["The free electrons' plasma energy is 1.94 eV (2.2 across c and 1.3 along c). The plasmon is given for light polarised across c, where the crystal conducts best. That polarisation's ε₁ first rises through zero at 0.43 eV, but with an ε₂ of 8.8 that is too damped to count as a plasmon. The lowest zero that is sharp, or has little loss, is the plasmon at 13.21 eV.", "Up to 8 eV, the mean ε₂ of the transitions between bands has local peaks of 37 at 1.9 eV and 16 at 3.9 eV. For light polarised across c, the ε₂ of the transitions between bands is already over 1 at 0.3 eV, the lowest energy that is looked at, so no onset is given. A clear window, in which it stays under 1 just above the plasmon, is looked for only where the plasmon lies under 5 eV.", "At 633 nm, depending on the polarisation, it reflects 57% across c and 64% along c, a contrast of 7 points.", "The absorption of a small sphere of it in water has no strong, clear peak between 0.5 and 5 eV, but rises to 61 μm² per μm³ by 5 eV. The sphere's plasmon needs ε₁ near −3.5 and a small ε₂.", "From 2.10 eV to 3.54 eV, ε₁ is negative for one polarisation and positive for another, and that is the widest of several such stretches. But to count as hyperbolic it has to be larger in size than ε₂ in both, and no such range is 0.05 eV wide. Within that stretch it comes nearest at 3.05 eV, where ε is 3.4 + 13i across c and −2.7 + 10i along c.", "The remaining notes are on the crystal's structure and ground state.", "The crystal lies 21 meV per atom above another structure of this formula, one built by analogy with a form of YAuPb, in space group F-43m."]}, "run_times": {"this_property": ["r²SCAN single point with independent-particle optics (6 atoms, 600 k-points, 49 empty bands): 11 min on 4 vCPUs (AMD EPYC)."]}}